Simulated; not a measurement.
{"formula": "Ta2Sb2S7", "space_group": "Imm2", "property": "self-trapping of a carrier as a small polaron", "of": {"carrier": "electron"}, "method": {"name": "r²SCAN+rVV10 supercell at one k-point, searched from several distortions in PBEsol, with the carrier's self-interaction avoided by taking its energy from an orbital of the distorted, neutral cell and its forces from a run with a twentieth of it", "program": "VASP 6.6.1, with our DFT code for the permittivities", "known_error": "In 34 cases in oxides and halides, of which only three were free holes, it agreed with measurement on whether a carrier traps itself."}, "notes": ["A starting distortion around a single atom was calculated for Ta and Sb, and for no other element.", "Only a few of the crystal's bonds and sites were distorted, so a trap elsewhere isn't ruled out.", "The values leave out spin–orbit coupling."], "caution": "The crystal's structure or ground state is in some doubt; see the notes after the results.", "values": {"trapping_energy_eV": 0.0}, "structure": {"cell": {"a": 3.467, "b": 13.276, "c": 12.176}, "sites": [["Ta", "2a", 0, 0, 0], ["Ta", "2b", 0, 0.5, 0.2583], ["Sb", "4d", 0, 0.2009, 0.5314], ["S", "2a", 0, 0, 0.6011], ["S", "4d", 0, 0.1147, 0.8477], ["S", "4d", 0, 0.3072, 0.1767], ["S", "4d", 0, 0.3909, 0.5844]], "relaxed_in": "r²SCAN+rVV10", "starting_structure": "a calculated one from the Alexandria database"}, "ground_state": {"method": "r²SCAN+rVV10", "program": "our DFT code", "energy_above_hull_meV_per_atom": 108, "magnetic_order": "none"}, "notes_on_the_results": {"notes": ["The supercell has 55 atoms, and its images lie 12.2 Å apart. In that cell, at one mean-value k-point, away from Γ, VASP relaxed five starting distortions with PBEsol, in which none bound the electron, and then the likeliest of them with r²SCAN+rVV10. In r²SCAN+rVV10, at that k-point, the undistorted cell's lowest empty orbital is 63% on Ta, 23% on S and 13% on Sb, counting only what lies within spheres about the atoms, which would miss much of it if it is s-like.", "No self-trapped electron was found. From the likeliest starting structure it spread too far to count as localised in both functionals, even when the forces that it exerts on the atoms were artificially increased. So the trapping energy is given as 0. A large polaron, wider than the cell, isn't ruled out.", "The remaining notes are on the crystal's structure and ground state.", "In r²SCAN+rVV10, a gap as narrow as this crystal's is often half the real one, or less."]}, "run_times": {"this_property": ["Our DFT code, r²SCAN single point, 2 runs (11 atoms): 8 s (48 k-points) and 16 s (135 k-points) on 4 vCPUs (AMD EPYC).", "Our DFT code, r²SCAN single point with band energies (11 atoms, 81 k-points, bands at 102 k-points): 15 s on 16 vCPUs (AMD EPYC).", "Our DFT code, r²SCAN single point with band energies (11 atoms, 81 k-points, bands at 41 k-points): 24 s on 4 vCPUs (AMD EPYC).", "Our DFT code, r²SCAN DFPT Γ-point phonons, permittivity and Born charges with their ground state (11 atoms, 135 k-points, further k-points of its own for the field's response): 3.1 min on 16 vCPUs (Intel Xeon).", "Our DFT code, r²SCAN DFPT Γ-point phonons with their ground state (11 atoms, 640 k-points): 7.6 min on 16 vCPUs (Intel Xeon)."]}}